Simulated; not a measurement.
{"formula": "Ba4Cu3ScO9", "space_group": "Pm-3n", "property": "relaxed structure and formation energy", "method": {"name": "r²SCAN", "program": "dft", "known_error": "On oxides and halides in our tests, it missed measured formation enthalpies by 0.07 eV per atom and volumes by 1% on average. Its competing phases and elements may have used any of our builds. Put on one zero, their energies agreed within 0.13 meV per atom in nine of ten, but about one magnetic run in fifty ended in another state."}, "notes": ["A learned potential took the relaxation's first steps, and DFT finished it. No distortion of lower symmetry was looked for, except any that an order of spins or orbitals brings, so the crystal may be unstable against one.", "The hull is built from a list of measured and predicted phases of these elements, in the same method. Most of those were relaxed by a learned potential and then loosely by DFT, which in a few left the potential's cell as it was.", "In our tests the cohesive energies of 22 transition metals missed by 0.4 eV per atom on average, and a compound carries its elements' errors in proportion.", "The states at the Fermi level are averaged over about 0.1 eV.", "A label such as O1 counts that element's sites, in the structure's order.", "The formation energy is relative to bcc Ba, fcc Cu, hcp Sc (ferromagnetic in r²SCAN, unlike the real metal; the moments lower that metal by about 40 meV per Sc atom) and O₂ molecules.", "Our list of phases has no other structure of this formula, so none was compared."], "caution": "Some of these results are doubtful; see the notes after them.", "values": {"formation_energy_eV_per_atom": -2.284, "energy_above_hull_meV_per_atom": 0, "cohesive_energy_eV_per_atom": 5.19, "band_gap_eV": 0.0, "states_at_fermi_level_per_eV_per_atom": 0.1, "unenhanced_sommerfeld_coefficient_mJ_per_K2_per_mol_of_atoms": 0.23, "density_g_per_cm3": 6.17, "volume_Å3_per_atom": 14.71, "magnetic_order": "none", "dimensions_of_bonding": 3, "is_polar": false, "nearest_neighbours_Å": {"Cu–O": 1.85, "Sc–O": 2.12, "Ba–O": 2.81}, "neighbours": {"Ba": "9 O at 2.81 Å", "Cu": "4 O (2 at 1.85 and 2 at 1.98 Å) [CuO₄ square]", "Sc": "6 O at 2.12 Å [ScO₆ octahedron]", "O1": "2 Cu at 1.98 Å (180° apart) and 4 Ba at 2.81 Å", "O2": "1 Cu at 1.85 Å, 1 Sc at 2.12 Å (Cu–O–Sc 180°) and 4 Ba at 2.81 Å"}, "shortest_distances_of_other_pairs_Å": {"Ba–Cu": 3.44, "Ba–Sc": 3.44, "Ba–Ba": 3.97, "Cu–Cu": 3.97, "Cu–Sc": 3.97}, "lowest_mixture_of_other_formulas": [{"formula": "BaCuO2", "space_group": "Cmcm", "share_of_atoms": 0.412, "formation_energy_eV_per_atom": -1.864, "structure_is_from": "the Materials Project"}, {"formula": "Ba3Sc4O9", "space_group": "R-3", "share_of_atoms": 0.235, "formation_energy_eV_per_atom": -3.522, "structure_is_by_analogy": true}, {"formula": "Ba4Cu2O7", "space_group": "P2_1/c", "share_of_atoms": 0.191, "formation_energy_eV_per_atom": -2.115, "structure_is_by_analogy": true}, {"formula": "Ba2Cu3O6", "space_group": "P2/m", "share_of_atoms": 0.162, "formation_energy_eV_per_atom": -1.609, "structure_is_from": "Alexandria"}], "energy_above_that_mixture_meV_per_atom": -23}, "structure": {"cell": {"a": 7.938}, "sites": [["Ba", "8e", 0.25, 0.25, 0.25], ["Cu", "6b", 0, 0.5, 0.5], ["Sc", "2a", 0, 0, 0], ["O", "6c", 0.25, 0, 0.5], ["O", "12f", 0.2665, 0, 0]], "relaxed_in": "r²SCAN", "before_relaxation": {"source": "a guess, made by putting other elements into another crystal's structure, and relaxing or resizing it with learned potentials", "space_group": "Pm-3n", "cell": {"a": 7.935}, "sites": [["Ba", "8e", 0.25, 0.25, 0.25], ["Cu", "6b", 0, 0.5, 0.5], ["Sc", "2a", 0, 0, 0], ["O", "6c", 0.25, 0, 0.5], ["O", "12f", 0.2663, 0, 0]]}}, "notes_on_the_results": {"notes": ["Through its 9 O, Ba shares faces with 6 Ba and 2 Sc, edges with 6 Cu, and corners with 9 Ba. Through its 4 O, Cu shares edges with 8 Ba, and corners with 2 Cu (Cu–O–Cu 180°) and 2 Sc. Through its 6 O, Sc shares faces with 8 Ba, and corners with 6 Cu.", "The relaxed crystal is itself among the listed phases, one built by analogy with a form of Ba₄YCu₃O₉.", "No lower state came from starting with parallel or opposed spins. The relaxation ended with a net 0.34 μB in its cell of 34 atoms, which counts as only a trace, so the final run had no spin.", "By the formula's charges, there are holes on its Cu or its anions, which r²SCAN may spread too far. So the real crystal may have moments or a gap, as most other salts with such holes do in our calculations."]}, "run_times": {"relaxation_and_ground_state": ["The learned potential PET-MAD, first guess at the structure, which DFT may not use (34 atoms): 7 s on 4 vCPUs (AMD EPYC).", "r²SCAN single point, 2 runs (34 atoms): 17 s (54 k-points, light settings) and 25 s (3×3×3 k-mesh, spin-polarised) on 4 vCPUs (AMD EPYC).", "r²SCAN single point, 9 runs: from 12 s (34 atoms, 54 k-points, spin-polarised, light settings) to 73 s (68 atoms, 3×3×3 k-mesh, spin-polarised, light settings) on 16 vCPUs (AMD EPYC), summing to 3.7 min.", "r²SCAN relaxation, 2 runs (34 atoms, 5×5×5 k-mesh, spin-polarised, 4 steps): 24 s each on 16 vCPUs (AMD EPYC).", "r²SCAN single point with band energies, 2 runs (34 atoms, 5×5×5 k-mesh, bands at 36 k-points): 19 to 23 s each on 16 vCPUs (AMD EPYC).", "Together these used 86 vCPU-minutes."]}}